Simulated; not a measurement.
{"formula": "Y2AlSb", "space_group": "Amm2", "property": "Bader charges", "method": {"name": "r²SCAN+rVV10, with Bader's analysis of the density", "program": "our DFT code", "known_error": "In our tests on over 100 crystals, our DFT code's and VASP's mean charges of an element differed by 0.01 e in the median, and by about 0.3 e at most, in perchlorates, where our DFT code's match a calculation with all the electrons."}, "notes": ["A Bader charge is not an oxidation state: in a salt it's usually smaller, and in an alloy it also counts how the atoms share the space.", "Our own script averages the atoms' charges, and gives any maximum of the density on a bond between two like atoms of a non-metal or metalloid to those atoms.", "Electrons between the atoms, as in an electride, count as an atom's unless the density has a maximum there.", "The values leave out spin–orbit coupling."], "structure": {"cell": {"a": 4.132, "b": 4.422, "c": 11.187}, "sites": [["Y", "2a", 0, 0, 0], ["Y", "2b", 0.5, 0, 0.2805], ["Al", "2a", 0, 0, 0.7332], ["Sb", "2b", 0.5, 0, 0.5613]], "relaxed_in": "r²SCAN+rVV10", "starting_structure": "a calculated one from the Alexandria database"}, "values": {"mean_charges_e": {"Y": 1.46, "Al": -0.86, "Sb": -2.07}, "mean_basin_volumes_Å3": {"Y": 18.2, "Al": 27.7, "Sb": 38.1}}, "ground_state": {"method": "r²SCAN+rVV10", "program": "our DFT code", "energy_above_hull_meV_per_atom": 95, "magnetic_order": "none"}, "run_times": {"this_property": ["Our DFT code, r²SCAN+rVV10 single point with Bader charges (4 atoms, 2,048 k-points): 12 s on 16 vCPUs (AMD EPYC)."]}}